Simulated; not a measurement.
{"formula": "YMgGa", "space_group": "P-62m", "property": "orbital make-up of the electronic states", "method": {"name": "r²SCAN, with Löwdin's projections of the states", "program": "our DFT code", "known_error": "In our tests on 61 crystals, our DFT code and VASP agreed within 0.05 eV on a centre and 1 point on a share nine times in ten, but another choice of orbitals often changes a share by 10 to 60% of itself, and typically moves a centre by 0.1 eV, or by 0.3 for an early metal's d and 0.7 for a metal's p."}, "notes": ["Our DFT code projects the states on free atoms' orbitals, made orthogonal by Löwdin's method, and our own script averages over energy, so counts and shares are approximate.", "A shell's centre is the mean energy of the middle 80% of its filled states, over all its element's atoms, and its marks are the means around their 10% and 90% points. Its count includes its share of the bonds, so a formally empty shell has one too.", "Energies are from the Fermi level, and states are counted down to −17 eV. A shell may have gaps between its marks, so its centre is a mean and needn't be a level. Weight in a distant band can pull a mark far out, and the centre too.", "Densities of states are of both spins, and are converged to about 5%, except beside narrow peaks and in dips. Those at the Fermi level are averaged over about 0.1 eV, so beside a steep edge they take in its tail.", "The rest of the states lies in shells that aren't named, such as most elements' outer s, or in no orbital, as between the atoms. Most metals' empty p shells aren't projected on, so their neighbours' counts and shares take in part of that weight.", "The d shell of Y is wide enough to take in part of the neighbours' states, so its weight in the filled states and at the Fermi level can be too high."], "values": {"filled_shells": {"Y 4d": {"electrons_per_atom": 2.1, "centre_eV": -1.94, "lower_mark_eV": -5.6, "upper_mark_eV": -0.6}, "Ga 4s": {"electrons_per_atom": 1.3, "centre_eV": -6.54, "lower_mark_eV": -7.7, "upper_mark_eV": -3.7}, "Ga 4p": {"electrons_per_atom": 3.1, "centre_eV": -1.98, "lower_mark_eV": -4.0, "upper_mark_eV": -0.7}}, "states_at_the_fermi_level_per_eV_per_atom": 0.11, "mean_states_per_eV_per_atom_in_ranges_from_the_fermi_level": {"−1.5 to 0 eV": 0.59, "−0.3 to 0 eV": 0.085, "0 to 0.3 eV": 0.3, "0 to 1.5 eV": 0.64}, "shares_at_the_fermi_level_percent": {"Y 4d": 64, "Ga 4p": 24, "the rest": 12}, "states_at_the_fermi_level_per_eV_per_atom_of_its_element": {"Y 4d": 0.2, "Ga 4s": 0.001, "Ga 4p": 0.075}}, "structure": {"cell": {"a": 7.268, "c": 4.424}, "sites": [["Y", "3f", 0.4259, 0, 0], ["Mg", "3g", 0.7569, 0, 0.5], ["Ga", "1a", 0, 0, 0], ["Ga", "2d", "1/3", "2/3", 0.5]], "relaxed_in": "r²SCAN", "starting_structure": "a measured one from the Crystallography Open Database"}, "ground_state": {"method": "r²SCAN", "program": "our DFT code", "energy_above_hull_meV_per_atom": 0, "magnetic_order": "none"}, "notes_on_the_results": {"notes": ["Within 1.5 eV of the Fermi level the density of states, per eV and atom and averaged over about 0.1 eV, is highest (0.99) at −1.00 eV. It stays above half of that from −1.83 to −0.68 eV. Within 1.5 eV of the Fermi level it is lowest (0.074) at −0.10 eV."]}, "run_times": {"this_property": ["Our DFT code, r²SCAN single point with density of states (9 atoms, 288 k-points, 1,815-point k-mesh for the density of states): 16 s on 16 vCPUs (AMD EPYC)."]}}